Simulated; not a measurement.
{"title": "The residual resistivity of Mo3Al (A15) with vacancies on sites of Al, 6.2 for each 100 of all its sites, which is 25% of its Al sites", "composition, at.%": {"Al": 20.0, "Mo": 80.0}, "the perfect crystal": "Mo3Al (A15), Pm-3n (223)", "series": ["The residual resistivity of Mo3Al (A15) with vacancies on sites of Al", "The residual resistivity of Mo3Al (A15) with defects, about 6 for each 100 of all the crystal's sites", "The residual resistivity of aluminides with vacancies on sites of Al, about 6 for each 100 of all the crystal's sites"], "method": "The Kubo–Greenwood formula, summed by our own script on the levels and velocities of plane-wave PAW DFT in VASP 6.6.1, in r²SCAN, PBEsol and LDA, all on structures that PBEsol relaxed at 400 eV on 2×2×2 k-points. Each method has one self-consistent run on each cell, on 8 other inequivalent k-points, at 400 eV, with a Gaussian smearing of 0.1 eV and the PBE PAW datasets Al and Mo. The runs have no spin, and no moments were tried. A periodic cell conducts perfectly by itself, so each one's conductivity, as a mean over directions, was summed with an added scattering rate η of 0.1 to 0.5 eV (a Lorentzian's half width), and fitted to 1/(ρ + aη) + cη. The result is the cells' mean ρ, and the extrapolation is our own. The atoms are at rest, so it leaves out phonons, as well as grain boundaries, surfaces, spin–orbit coupling and localisation beyond the cell.", "structures found by": "Three supercells of different shapes each had 48 Al and 144 Mo sites. In each, 12 random Al atoms were taken out. Each cell was shaken and relaxed on the learned potential PET-MAD, and PBEsol then relaxed its atoms and its cell. The disorder is frozen in, and wasn't annealed. We didn't calculate whether the crystal would hold so much, or would hold it in this form, so a real film may instead have other defects, clusters or a second phase.", "our tests": "We compared about 680 of our results with about 3 defects for each 100 sites, in PBEsol, with the dilute limit by another method and program, which they needn't match exactly. In hosts with ample carriers, about 530 defects with no spin gave a median of 0.99 times that limit, with four fifths between 0.78 and 1.22 times, and all between 0.3 and 2.5. Another 70 weak scatterers, whose limit is under 5 µΩ·cm, gave 0.8 to 2.3 times, and 34 that were run with spin 0.2 to 1.9. In semimetals and other hosts with few carriers, 46 gave 0.1 to 3.3 times. That leaves out the cases that we call unresolved and ten whose guests lay in another place, and no larger amount was compared. The functionals share these errors, so their spread is no bound on them.", "lab check": "This method narrowly passed its lab check on crystals. r²SCAN (or PBEsol, for three with moments) was off by a factor of 1.32 on average, where our limit for passing is 1.35, against the measured residual resistivities of 21 crystals with 2 to 26% of vacancies or solutes. It gave 0.6 to 1.3 times the measured value, but 3.5 times for one nitride whose perfect crystal is unstable. It put in the right order all ten pairs that differ only in amount, and whose measured values differ by over 20%. None had interstitials or exchanged atoms, and none was of NiAl, TiN, Ru, Mo, Rh or Ir.", "results": {"r²SCAN": {"the residual resistivity, in µΩ·cm": 80.4, "the same from each cell alone, µΩ·cm": [82.4, 81.4, 77.5], "the same from η of 0.2 to 0.6 eV, µΩ·cm": 94.0, "the same for the perfect crystal, which should give zero, µΩ·cm": 5.1, "states at the Fermi level, per eV and atom": 0.51, "the perfect crystal's states there": 0.4}, "PBEsol": {"the residual resistivity, in µΩ·cm": 79.7, "the same from each cell alone, µΩ·cm": [80.9, 81.7, 76.7], "the same from η of 0.2 to 0.6 eV, µΩ·cm": 93.2, "the same for the perfect crystal, which should give zero, µΩ·cm": 6.0, "states at the Fermi level, per eV and atom": 0.57, "the perfect crystal's states there": 0.4}, "LDA": {"the residual resistivity, in µΩ·cm": 79.2, "the same from each cell alone, µΩ·cm": [80.1, 81.2, 76.2], "the same from η of 0.2 to 0.6 eV, µΩ·cm": 92.4, "the same for the perfect crystal, which should give zero, µΩ·cm": 6.0, "states at the Fermi level, per eV and atom": 0.58, "the perfect crystal's states there": 0.4}}, "the methods' range, as % of their mean": 2, "the resistivity over the number of defects for each 100 of all the sites, µΩ·cm": {"r²SCAN": 13, "PBEsol": 13, "LDA": 13}, "the relaxed cells, in PBEsol": {"density, g/cm³": 8.88, "the perfect crystal's density, g/cm³": 8.84, "swelling over the perfect crystal with as many sites, % by volume (unsure by 0.5 points or more)": -2.6, "the largest principal strain of any cell against the perfect crystal, at equal volumes, % (unsure by up to 2 points)": 0.2, "rms move of the atoms from their sites, Å": 0.06, "shortest and typical distance from an atom of the first element to the nearest of the second, Å": {"Al–Al": [4.11, 4.17], "Al–Mo": [2.7, 2.71], "Mo–Mo": [2.36, 2.42]}}, "the first cell": {"vectors, Å": [[-0.013, -9.73, -9.729], [0.0, -9.742, 9.742], [-14.586, -0.01, -0.01]], "atoms, Å": [["Al", -9.72, -14.66, -0.01], ["Al", -7.29, -12.18, 2.47], ["Al", -9.76, -9.75, -4.91], ["Al", -7.29, -7.27, -2.43], ["Al", -9.73, -9.74, 0.0], ["Al", -7.29, -7.3, 2.48], ["Al", -9.73, -9.74, 4.91], ["Al", -9.73, -4.87, -4.87], ["Al", -9.7, -4.84, 0.0], ["Al", -7.26, -2.45, 2.39], ["Al", -9.72, -4.88, 4.86], ["Al", -7.27, -12.21, -2.44], ["Al", -7.29, -17.07, 2.39], ["Al", -4.87, -14.64, -0.03], ["Al", -2.44, -12.13, 2.41], ["Al", -4.83, -9.78, -4.93], ["Al", -2.44, -7.34, -2.39], ["Al", -4.86, -9.71, 0.0], ["Al", -4.86, -9.69, 4.91], ["Al", -2.46, -16.99, -2.46], ["Al", -4.86, -4.87, -4.82], ["Al", -2.49, -2.42, -2.38], ["Al", -2.44, -7.35, -7.3], ["Al", -0.01, -14.6, -0.04], ["Al", -12.17, -12.14, 2.43], ["Al", -12.16, -7.31, -2.4], ["Al", -0.01, -9.73, -0.03], ["Al", -0.01, -9.69, 4.87], ["Al", -12.11, -7.31, 7.26], ["Al", -0.02, -4.89, -4.85], ["Al", -12.13, -2.43, -2.43], ["Al", -0.05, -4.86, 0.05], ["Al", -12.19, -2.49, 2.43], ["Al", -12.2, -12.18, -2.45], ["Al", -14.6, -9.74, -9.69], ["Al", -12.16, -7.33, -7.31], ["Mo", -8.51, -14.62, 2.43], ["Mo", -6.07, -14.62, 2.44], ["Mo", -9.73, -12.19, 1.21], ["Mo", -9.74, -12.17, 3.66], ["Mo", -7.29, -10.96, 0.0], ["Mo", -7.3, -13.41, 0.01], ["Mo", -8.51, -9.75, -2.45], ["Mo", -6.07, -9.74, -2.45], ["Mo", -9.73, -7.31, -3.66], ["Mo", -9.72, -7.3, -1.21], ["Mo", -7.29, -6.09, -4.88], ["Mo", -7.29, -8.54, -4.89], ["Mo", -8.51, -9.74, 2.45], ["Mo", -6.07, -9.73, 2.45], ["Mo", -9.77, -7.3, 1.24], ["Mo", -9.78, -7.31, 3.64], ["Mo", -7.24, -6.06, 0.02], ["Mo", -7.3, -8.51, 0.01], ["Mo", -8.49, -9.77, 7.35], ["Mo", -6.09, -9.69, 7.33], ["Mo", -9.65, -7.3, 6.09], ["Mo", -9.66, -17.13, -1.22], ["Mo", -7.24, -6.08, 4.91], ["Mo", -7.29, -8.5, 4.93], ["Mo", -8.49, -4.82, -2.44], ["Mo", -6.09, -4.79, -2.36], ["Mo", -9.68, -12.17, 6.11], ["Mo", -9.67, -2.4, -1.22], ["Mo", -7.29, -10.96, 4.93], ["Mo", -7.3, -13.37, 4.93], ["Mo", -8.5, -4.87, 2.43], ["Mo", -6.03, -4.88, 2.4], ["Mo", -9.73, -2.4, 1.19], ["Mo", -9.74, -12.19, -6.1], ["Mo", -7.39, -1.22, -0.05], ["Mo", -7.23, -3.64, -0.06], ["Mo", -8.49, -14.67, -2.45], ["Mo", -6.07, -14.66, -2.49], ["Mo", -9.73, -12.18, -3.66], ["Mo", -9.73, -12.18, -1.22], ["Mo", -7.3, -10.97, -4.89], ["Mo", -7.23, -13.42, -4.89], ["Mo", -8.52, -9.76, -7.36], ["Mo", -6.06, -9.77, -7.4], ["Mo", -9.73, -17.12, 1.19], ["Mo", -9.72, -7.31, -6.1], ["Mo", -7.29, -15.87, -0.06], ["Mo", -7.22, -18.28, -0.05], ["Mo", -3.65, -14.61, 2.44], ["Mo", -1.23, -14.61, 2.44], ["Mo", -4.87, -12.17, 1.21], ["Mo", -4.86, -12.16, 3.67], ["Mo", -2.44, -10.96, -0.06], ["Mo", -2.44, -13.37, -0.05], ["Mo", -3.64, -9.8, -2.45], ["Mo", -1.24, -9.8, -2.49], ["Mo", -4.86, -7.32, -3.64], ["Mo", -4.87, -7.25, -1.19], ["Mo", -2.45, -6.1, -4.85], ["Mo", -2.38, -8.56, -4.86], ["Mo", -3.63, -9.67, 2.44], ["Mo", -1.24, -9.68, 2.44], ["Mo", -4.83, -7.26, 1.24], ["Mo", -4.79, -7.23, 3.66], ["Mo", -2.51, -6.07, 0.08], ["Mo", -2.44, -8.49, 0.07], ["Mo", -3.67, -9.71, 7.36], ["Mo", -1.23, -9.73, 7.31], ["Mo", -4.91, -7.22, 6.08], ["Mo", -4.92, -17.09, -1.23], ["Mo", -2.28, -6.04, 4.82], ["Mo", -2.44, -8.47, 4.82], ["Mo", -3.68, -4.86, -2.33], ["Mo", -1.25, -4.86, -2.41], ["Mo", -4.93, -12.16, 6.14], ["Mo", -4.96, -2.25, -1.18], ["Mo", -2.44, -10.94, 4.89], ["Mo", -2.44, -13.38, 4.89], ["Mo", -3.67, -4.96, 2.5], ["Mo", -1.25, -4.73, 2.49], ["Mo", -4.8, -2.59, 1.2], ["Mo", -4.8, -12.24, -6.11], ["Mo", -2.47, -1.22, 0.06], ["Mo", -2.5, -3.65, 0.07], ["Mo", -3.65, -14.55, -2.47], ["Mo", -1.23, -14.53, -2.5], ["Mo", -4.84, -12.21, -3.67], ["Mo", -4.81, -12.18, -1.24], ["Mo", -2.39, -11.0, -4.96], ["Mo", -2.59, -13.4, -4.76], ["Mo", -3.64, -9.82, -7.38], ["Mo", -1.24, -9.82, -7.22], ["Mo", -4.85, -17.1, 1.19], ["Mo", -4.87, -7.32, -6.09], ["Mo", -2.43, -15.83, 0.0], ["Mo", -2.49, -18.29, -0.01], ["Mo", -13.38, -14.62, 2.43], ["Mo", -10.95, -14.62, 2.43], ["Mo", -0.01, -12.16, 1.21], ["Mo", -0.02, -12.16, 3.67], ["Mo", -12.17, -10.95, -0.02], ["Mo", -12.16, -13.4, -0.01], ["Mo", -13.41, -9.74, -2.5], ["Mo", -10.95, -9.75, -2.44], ["Mo", -0.01, -7.35, -3.65], ["Mo", -0.02, -7.28, -1.19], ["Mo", -12.16, -6.1, -4.87], ["Mo", -12.22, -8.55, -4.86], ["Mo", -13.37, -9.67, 2.43], ["Mo", -10.96, -9.68, 2.44], ["Mo", -14.58, -7.31, 1.24], ["Mo", -0.05, -7.23, 3.64], ["Mo", -12.16, -6.09, 0.06], ["Mo", -12.17, -8.5, 0.06], ["Mo", -13.37, -9.74, 7.3], ["Mo", -10.91, -9.74, 7.36], ["Mo", -14.58, -7.26, 6.05], ["Mo", -14.59, -17.05, -1.23], ["Mo", -12.21, -6.08, 4.81], ["Mo", -12.16, -8.5, 4.81], ["Mo", -13.39, -4.87, -2.42], ["Mo", -10.94, -4.88, -2.42], ["Mo", -0.02, -12.16, 6.11], ["Mo", -0.02, -2.43, -1.2], ["Mo", -12.17, -10.95, 4.88], ["Mo", -12.17, -13.4, 4.87], ["Mo", -13.41, -4.93, 2.48], ["Mo", -10.96, -4.94, 2.43], ["Mo", -0.07, -2.43, 1.27], ["Mo", -0.08, -12.34, -6.05], ["Mo", -12.12, -1.22, 0.01], ["Mo", -12.18, -3.66, 0.0], ["Mo", -13.4, -14.61, -2.51], ["Mo", -10.95, -14.61, -2.44], ["Mo", -0.08, -12.09, -3.65], ["Mo", -0.07, -12.16, -1.26], ["Mo", -12.22, -10.96, -4.88], ["Mo", -12.2, -13.42, -4.87], ["Mo", -13.39, -9.76, -7.23], ["Mo", -10.94, -9.76, -7.37], ["Mo", -14.6, -17.05, 1.22], ["Mo", -14.59, -7.37, -6.07], ["Mo", -12.17, -15.85, -0.01], ["Mo", -12.12, -18.29, -0.01]]}, "run_times": ["relaxations with the learned potential PET-MAD, and not DFT, 4 runs (180 to 192 atoms): 26 to 2,610 s each on 4 vCPUs (AMD EPYC).", "PBEsol relaxation, in VASP, 7 runs (180 to 192 atoms): 368 to 3,751 s each on 32 vCPUs (AMD EPYC).", "r²SCAN single point with optical matrix elements, in VASP, 6 runs (180 to 192 atoms): 1,149 to 3,755 s each on 32 vCPUs (AMD EPYC, Intel Xeon).", "PBEsol single point with optical matrix elements, in VASP, 6 runs (180 to 192 atoms): 1,198 to 1,898 s each on 32 vCPUs (AMD EPYC, Intel Xeon).", "LDA single point with optical matrix elements, in VASP, 6 runs (180 to 192 atoms): 914 to 1,565 s each on 32 vCPUs (AMD EPYC, Intel Xeon)."]}